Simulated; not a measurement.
{"formula": "Ti3O", "space_group": "P-31c", "property": "surface energy and work function", "of": {"face": "(1 0 -1 0)", "termination": "Ti4O, with Ti4O2 at 1.47 Å beneath it as cut"}, "method": {"name": "r²SCAN on a slab", "program": "dft", "known_error": "In our r²SCAN tests, work functions were 0.2 eV too low on average and up to 0.7 (37 faces of 16 crystals), and five elements' mean surface energies within 21% of measurement; compounds' are untested."}, "notes": ["The surface stress is rough: in our test on one face of a metal, it went from 0.8 to 1.9 N/m with the mesh and the thickness.", "The cut breaks 49.4 Ti–Ti (2.82 to 3.06 Å) and 8.2 Ti–O (2.11 Å) bonds per nm², for the two new faces together.", "The slab is bare and stoichiometric. A learned potential (PET-OMat) chose its cut and starting positions, from which r²SCAN relaxed it. A reconstruction may have been missed, and no other thickness was tried.", "The remaining notes are on the crystal's structure and ground state.", "A real form can lie above another if it is made at high pressure or temperature. DFT can also misrank two forms, as r²SCAN puts rutile above anatase, and hcp Co above bcc."], "caution": "The crystal's structure or ground state is in some doubt; see the notes after the results.", "structure": {"cell": {"a": 5.133, "c": 9.468}, "sites": [["Ti", "12i", -0.0067, 0.3272, 0.6174], ["O", "2a", 0, 0, 0.25], ["O", "2c", "1/3", "2/3", 0.25]], "relaxed_in": "r²SCAN", "starting_structure": "a measured one from the Crystallography Open Database", "slab": {"atoms": 48, "thickness_A": 13.3, "surface_cell": {"a": 5.13, "b": 9.47, "gamma": 90.0}}}, "values": {"surface_energy_J_per_m2": 2.32, "work_function_eV": 3.16, "tensile_surface_stress_averaged_over_directions_N_per_m": 2.2, "outer_atoms_move_out_from_slab_middle_A": {"Ti": -0.09, "O": -0.07}}, "ground_state": {"method": "r²SCAN", "program": "dft", "energy_above_hull_meV_per_atom": 6, "magnetic_order": "none"}, "notes_on_the_results": {"notes": ["The remaining notes are on the crystal's structure and ground state.", "The crystal lies 6 meV per atom above another structure of this formula, one from our own calculations in space group Cmmm."]}, "run_times": {"this_property": ["The learned potential PET-OMat, first guess at the structure, which DFT may not use (16 atoms): 8 s on 4 vCPUs (AMD EPYC).", "The learned potential PET-OMat, screening and relaxations of candidate slabs, 3 runs (at most 112 atoms): from 32 s (1 face) to 2.4 min (14 faces) on 16 vCPUs (Intel Xeon), summing to 3.8 min.", "r²SCAN relaxation in a fixed cell, 4 runs (cell with vacuum): from 1.7 min (32 atoms, 64 k-points, 5 steps) to 30 min (64 atoms, 40 k-points, 8 steps) on 16 vCPUs, summing to 48 min.", "r²SCAN single point, 8 runs: from 11 s (16 atoms, 847 k-points) to 6.1 min (64 atoms, 77 k-points, cell with vacuum) on 16 vCPUs (AMD EPYC), summing to 17 min.", "Together these used 18 vCPU-hours.", "These runs were for 4 cuts of its faces together."]}}